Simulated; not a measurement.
{"formula": "BaCuAuGe2", "space_group": "I-4m2", "property": "optical response and colour of a metal", "method": {"name": "r²SCAN", "program": "dft", "known_error": "In our tests on 21 metals, its reflectance near 633 nm missed the measured one by 4 percentage points in the median, but by 19 to 28 in copper, TiN and AuAl₂, and in an earlier test by 38 in VN."}, "notes": ["The spectrum is that of independent particles, without local fields or spin–orbit coupling. The free electrons' damping isn't calculated, but taken as 0.1 eV. The transitions between bands are smeared by 0.1 eV, and their lifetimes, which would smooth peaks and dips, are left out.", "A reflectance is a flat surface's at normal incidence, and the colour is that of its mirror reflection in daylight. They and ε are means over polarisations. The film is free-standing and has that mean ε, and the sunlight is AM1.5G. The sphere is far smaller than the wavelength, and a value for a range is a mean over photon energy. The dip is the lowest clear local minimum from 390 to 750 nm, and its place is only rough.", "r²SCAN puts the filled d bands of Cu and Au too high, so any transitions from them begin too low, in a true metal by some tenths of an eV.", "The lowest plasmon is taken as the first energy at which ε₁ rises through zero with an ε₂ under 2, or under 5 if that zero is sharp. The strongest peak of energy loss can lie far higher. Over 8 eV ε₁ often grazes zero, so the plasmon can be many eV wide, and another zero could have counted. Its energy hasn't been tested against measurement."], "values": {"unscreened_plasma_energy_of_free_electrons_eV": 5.14, "least_unscreened_plasma_energy_over_polarisations_eV": 4.83, "polarisation_of_plasmon_and_onset": "along c", "lowest_plasmon_eV": 12.61, "interband_onset_eV": null, "reflectance_percent": {"450 nm": 47, "550 nm": 44, "633 nm": 44, "650 nm": 42}, "permittivity_at_633_nm": {"ε1": 5.1, "ε2": 14}, "dip_in_reflectance": {"wavelength_nm": 740, "reflectance_percent": 38}, "interband_ε2": {"0.5 eV": 28, "0.75 eV": 15, "1 eV": 12, "1.25 eV": 8.9, "1.5 eV": 7.9, "2 eV": 14, "3 eV": 13, "5 eV": 7.0}, "colour_CIELAB": {"L*": 72, "a*": 2, "b*": -3, "C*": 3}, "sunlight_absorbed_by_an_opaque_piece_percent": 47, "daylight_through_a_10_nm_film_percent": 32, "width_of_hyperbolic_range_eV": 0.0, "absorption_of_a_small_sphere_in_water_um2_per_um3": {"400 to 700 nm": 16, "700 to 1350 nm": 10}, "mean_interband_ε2_from_800_to_2500_nm": 13}, "structure": {"cell": {"a": 4.518, "c": 10.531}, "sites": [["Ba", "2a", 0, 0, 0], ["Cu", "2c", 0, 0.5, 0.25], ["Au", "2d", 0, 0.5, 0.75], ["Ge", "4e", 0, 0, 0.3726]], "relaxed_in": "r²SCAN", "starting_structure": "a calculated one from the Alexandria database"}, "ground_state": {"method": "r²SCAN", "program": "dft", "energy_above_hull_meV_per_atom": 52, "magnetic_order": "none"}, "notes_on_the_results": {"notes": ["The free electrons' plasma energy is 5.14 eV (4.8 across c and 5.7 along c). The plasmon is given for light polarised along c, where the crystal conducts best. That polarisation's ε₁ first rises through zero at 1.68 eV, but with an ε₂ of 8.3 that is too damped to count as a plasmon. The lowest zero that is sharp, or has little loss, is the plasmon at 12.61 eV.", "Up to 8 eV, the mean ε₂ of the transitions between bands has a local peak of 14 at 2.7 eV. For light polarised along c, the ε₂ of the transitions between bands is already over 1 at 0.3 eV, the lowest energy that is looked at, so no onset is given. A clear window, in which it stays under 1 just above the plasmon, is looked for only where the plasmon lies under 5 eV.", "At 633 nm, depending on the polarisation, it reflects 42% across c and 46% along c, a contrast of 4 points.", "Between 0.5 and 5 eV, a small sphere of it in water absorbs with its most prominent peak at 1.57 eV, where its cross-section for each volume is 15 μm² per μm³ and ε is −4.1 + 7.1i for the polarisation that absorbs most. By 5 eV that cross-section has risen further, to 70. The sphere's plasmon needs ε₁ near −3.5 and a small ε₂.", "From 2.08 eV to 3.32 eV, ε₁ is negative for one polarisation and positive for another, and that is the widest of several such stretches. But to count as hyperbolic it has to be larger in size than ε₂ in both, and no such range is 0.05 eV wide. Within that stretch it comes nearest at 2.84 eV, where ε is 3.0 + 16i across c and −2.2 + 11i along c."]}, "run_times": {"this_property": ["r²SCAN single point with independent-particle optics (5 atoms, 576 k-points, 76 bands, k·p interpolation between the k-points): 58 s on 4 vCPUs (AMD EPYC)."]}}